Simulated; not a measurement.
{"formula": "Ir2VGa", "space_group": "P4/mmm", "property": "relaxed structure and formation energy", "method": {"name": "r²SCAN", "program": "our DFT code", "known_error": "On magnetic metals in our tests, it missed measured formation enthalpies by 0.08 eV per atom and volumes by 2% on average. Its competing phases and elements may have used any of our builds. Put on one zero, their energies agreed within 0.13 meV per atom in nine of ten, but about one magnetic run in fifty ended in another state."}, "notes": ["A learned potential took the relaxation's first steps, and DFT finished it. No distortion of lower symmetry was looked for, except any that an order of spins or orbitals brings, so the crystal may be unstable against one.", "The values with spin–orbit coupling rest on a further run, with no atom moved and the spins started along c. All the others leave it out. In our tests on six compounds, our DFT code and VASP differed by 0.01 eV per atom on average in the coupling's effect on the formation energy.", "The hull is built from a list of measured and predicted phases of these elements, in the same method. Most of those were relaxed by a learned potential and then loosely by DFT, which in a few left the potential's cell as it was.", "In our tests the cohesive energies of 22 transition metals missed by 0.4 eV per atom on average, and a compound carries its elements' errors in proportion.", "The states at the Fermi level are averaged over about 0.1 eV.", "The formation energy is relative to fcc Ir, bcc V and α-Ga.", "r²SCAN can give a metal moments that are too large, or that the real one lacks, and can choose the wrong order."], "caution": "Some of these results are doubtful; see the notes after them.", "values": {"formation_energy_eV_per_atom": -0.553, "energy_above_hull_meV_per_atom": 7, "cohesive_energy_eV_per_atom": 5.99, "band_gap_eV": 0.0, "states_at_fermi_level_per_eV_per_atom": 0.39, "unenhanced_sommerfeld_coefficient_mJ_per_K2_per_mol_of_atoms": 0.91, "density_g_per_cm3": 15.2, "volume_Å3_per_atom": 13.79, "magnetic_order": "antiferromagnetic", "kind_of_order_is_decided_in_this_method": true, "net_moment_μB_per_formula_unit": 0.0, "formation_energy_with_spin_orbit_eV_per_atom": -0.535, "band_gap_with_spin_orbit_eV": 0.0, "states_at_fermi_level_with_spin_orbit_per_eV_per_atom": 0.4, "dimensions_of_bonding": 3, "is_polar": false, "nearest_neighbours_Å": {"Ir–Ga": 2.64, "Ir–V": 2.65}, "neighbours": {"Ir": "4 Ga at 2.64 Å, 4 V at 2.65 Å and 4 Ir at 2.82 Å [cuboctahedron]", "V": "8 Ir at 2.65 Å and 4 V at 2.82 Å [cuboctahedron]", "Ga": "8 Ir at 2.64 Å and 4 Ga at 2.82 Å [cuboctahedron]"}, "shortest_distances_of_other_pairs_Å": {"V–Ga": 3.46}, "lowest_mixture_of_other_formulas": [{"formula": "Ir3Ga5", "space_group": "P-4n2", "share_of_atoms": 0.4, "formation_energy_eV_per_atom": -0.517, "structure_is_from": "the Materials Project"}, {"formula": "VIr", "space_group": "Cmmm", "share_of_atoms": 0.4, "formation_energy_eV_per_atom": -0.605, "structure_is_from": "the Materials Project"}, {"formula": "VIr3", "space_group": "P6_3/mmc", "share_of_atoms": 0.2, "formation_energy_eV_per_atom": -0.554, "structure_is_from": "the Materials Project"}], "energy_above_that_mixture_meV_per_atom": 7}, "structure": {"cell": {"a": 2.822, "c": 6.927}, "sites": [["Ir", "2g", 0, 0, 0.2513], ["V", "1c", 0.5, 0.5, 0], ["Ga", "1d", 0.5, 0.5, 0.5]], "relaxed_in": "r²SCAN", "before_relaxation": {"source": "a calculated one from the Alexandria database", "space_group": "P4/mmm", "cell": {"a": 2.848, "c": 6.963}, "sites": [["Ir", "2g", 0, 0, 0.2499], ["V", "1c", 0.5, 0.5, 0], ["Ga", "1d", 0.5, 0.5, 0.5]]}}, "notes_on_the_results": {"notes": ["The VIr₃ in the mixture lies 19 meV per atom below a measured form, which is in space group Pm-3m (COD 1538096).", "Another structure of this formula, one built by analogy with a form of Ir₂MnGa, in space group Fm-3m, lies 97 meV per atom above the crystal.", "The relaxed crystal is itself among the listed phases, one from Alexandria.", "In its magnetic order, a distortion shifts atoms by up to 0.03 Å, which is averaged out in the structure that is given."]}, "run_times": {"relaxation_and_ground_state": ["The learned potential PET-OMat, first guess at the structure, which DFT may not use (4 atoms): 13 s on 4 vCPUs (AMD EPYC).", "Our DFT code, r²SCAN single point, 9 runs: from 7 s (4 atoms, 768 k-points, light settings) to 41 s (8 atoms, 400 k-points, spin-polarised, light settings) on 4 vCPUs (AMD EPYC), summing to 2.1 min.", "Our DFT code, r²SCAN single point, 7 runs (spin-polarised): from 15 s (16 atoms, 192 k-points, light settings) to 71 s (16 atoms, 1,152 k-points) on 16 vCPUs (AMD EPYC), summing to 3.2 min.", "Our DFT code, r²SCAN relaxation (4 atoms, 726 k-points, spin-polarised, 6 steps): 20 s on 4 vCPUs (AMD EPYC).", "Our DFT code, r²SCAN relaxation, 6 runs (spin-polarised): from 18 s (16 atoms, 168 k-points, 6 steps) to 94 s (16 atoms, 1,152 k-points, 5 steps) on 16 vCPUs (AMD EPYC), summing to 3.3 min.", "Our DFT code, r²SCAN single point, 3 runs (8 atoms, spin-polarised, light settings): from 57 s (400 k-points) to 2.0 min (384 k-points) on 4 vCPUs (AMD EPYC), summing to 4.1 min.", "Our DFT code, r²SCAN single point with band energies (16 atoms, 1,152 k-points, bands at 197 k-points, spin-polarised): 68 s on 16 vCPUs (AMD EPYC).", "Our DFT code, r²SCAN single point with density of states (16 atoms, 96 k-points, 768-point k-mesh for the density of states, spin-polarised): 25 s on 16 vCPUs (AMD EPYC).", "Our DFT code, r²SCAN+SOC single point with density of states (16 atoms, 96 k-points, 768-point k-mesh for the density of states): 76 s on 16 vCPUs (AMD EPYC).", "Together these used 3.0 vCPU-hours."]}}